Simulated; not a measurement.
{"formula": "Ba2Zn2SbAsF2", "space_group": "P4mm", "property": "electronic permittivity and Born charges", "method": {"name": "HSE06 perturbation theory, with the ions held, on the structure from r²SCAN", "program": "dft", "known_error": "In our tests of HSE06 on 19 crystals without moments, the electronic permittivity was typically 2% from the measured one, and at worst 35% too low."}, "notes": ["The indices and the reflectance, at normal incidence, hold well below the gap and above the vibrations, and the polarisability is by Clausius and Mossotti's relation. A single permittivity is a mean over directions, and the single index and the reflectance follow from the mean electronic permittivity. The principal indices are listed lowest first, and the birefringence is their spread.", "Tensors have x along a and y in the plane of a and b, and a Born tensor is that of the atom at its site's listed position, with a row for each direction of the field. An element's sites are numbered in the structure's order.", "The structure's stability wasn't tested in HSE06.", "The remaining notes are on the crystal's structure and ground state.", "With spin–orbit coupling a gap in r²SCAN is usually too narrow, so it needn't be nearer the real one than the gap without."], "caution": "Some of these results are doubtful; see the notes after them.", "values": {"electronic_permittivity": 7.36, "refractive_index": 2.71, "principal_refractive_indices": [2.189, 2.94, 2.94], "birefringence": 0.751, "reflectance_below_the_gap": 0.213, "electronic_polarisability_Å3_per_formula_unit": 29.6, "electronic_permittivity_tensor": [[8.64, 0, 0], [0, 8.64, 0], [0, 0, 4.79]], "born_charges_e": [{"site": "Ba1", "mean": 3.08, "tensor": [[2.75, 0, 0], [0, 2.75, 0], [0, 0, 3.72]]}, {"site": "Ba2", "mean": 3.02, "tensor": [[2.68, 0, 0], [0, 2.68, 0], [0, 0, 3.71]]}, {"site": "Zn", "mean": 1.72, "tensor": [[2.24, 0, 0], [0, 2.41, 0], [0, 0, 0.5]]}, {"site": "Sb", "mean": -2.83, "tensor": [[-3.5, 0, 0], [0, -3.5, 0], [0, 0, -1.5]]}, {"site": "As", "mean": -2.9, "tensor": [[-3.6, 0, 0], [0, -3.6, 0], [0, 0, -1.5]]}, {"site": "F", "mean": -1.9, "tensor": [[-1.46, 0, 0], [0, -1.52, 0], [0, 0, -2.72]]}]}, "structure": {"cell": {"a": 4.335, "c": 9.716}, "sites": [["Ba", "1a", 0, 0, 0], ["Ba", "1b", 0.5, 0.5, 0.3121], ["Zn", "2c", 0.5, 0, 0.6757], ["Sb", "1a", 0, 0, 0.507], ["As", "1b", 0.5, 0.5, 0.8268], ["F", "2c", 0.5, 0, 0.1579]], "relaxed_in": "r²SCAN", "starting_structure": "a calculated one from the Open Quantum Materials Database"}, "ground_state": {"method": "r²SCAN", "program": "dft", "energy_above_hull_meV_per_atom": 10, "magnetic_order": "none"}, "notes_on_the_results": {"notes": ["The DFT code puts the error of ε∞ from its k-points at 0.17, or 2.3% of its mean, which is within the 5% that we allow.", "Where the gap without exact exchange is narrow or closed, as it is here, HSE06's electronic permittivity can be far off.", "Spin–orbit coupling closes the gap in r²SCAN, so these values, which leave it out, may be far off.", "The remaining notes are on the crystal's structure and ground state.", "In r²SCAN, a gap as narrow as this crystal's is often half the real one, or less."]}, "run_times": {"this_property": ["HSE06 single point (8 atoms, 75 k-points): 34 s on 16 vCPUs (Intel Xeon).", "HSE06 DFPT permittivity and Born charges with their ground state (8 atoms, 75 k-points, 1,176-point k-mesh for the field's response in a reduced basis, 18-point k-mesh for the exact exchange in that response): 23 min on 32 vCPUs (Intel Xeon).", "Together these used 12 vCPU-hours."]}}